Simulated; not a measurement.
{"formula": "Cu2HgSnTe3S", "space_group": "Cm", "property": "surface energy and work function", "of": {"face": "(1 1 0)", "terminations": ["Te, with Cu at 0.86 Å beneath it as cut", "Hg, with Te at 0.69 Å beneath it as cut"]}, "method": {"name": "r²SCAN+rVV10 on a slab", "program": "dft", "known_error": "In our r²SCAN tests, work functions were 0.2 eV too low on average and up to 0.7 (37 faces of 16 crystals), and five elements' mean surface energies within 21% of measurement; compounds' are untested."}, "notes": ["The surface stress is rough: in our test on one face of a metal, it went from 0.8 to 1.9 N/m with the mesh and the thickness.", "The cut breaks 4.9 Cu–Te (2.56 to 2.62 Å), 2.5 Hg–S (2.63 Å) and 2.5 Hg–Te (2.81 Å) bonds per nm², for the two new faces together.", "The slab's two sides differ, so its energy and stress are their means, and any pair of numbers is in the order of the terminations.", "The slab is bare and stoichiometric. A learned potential (PET-OMat) chose its cut and starting positions, from which r²SCAN+rVV10 relaxed it, with its middle held. A reconstruction may have been missed, and no other thickness was tried.", "The values leave out spin–orbit coupling.", "The remaining notes are on the crystal's structure and ground state.", "r²SCAN+rVV10 puts Cu's and Ag's filled d levels too high, so such a compound's gap is typically 0.6 to 1.1 eV too narrow, and can close."], "caution": "Some of these results are doubtful; see the notes after them.", "values": {"mean_surface_energy_J_per_m2": 0.53, "work_function_eV": [5.46, 4.94], "mean_tensile_surface_stress_averaged_over_directions_N_per_m": 0.7, "outer_atoms_move_out_from_slab_middle_A": [{"Te": -0.1}, {"Hg": -0.82}]}, "structure": {"cell": {"a": 8.547, "b": 8.579, "c": 7.306, "beta": 125.2}, "sites": [["Cu", "4b", 0, 0.2237, 0], ["Hg", "2a", 0.4779, 0, 0.4662], ["Sn", "2a", 0.0054, 0, 0.4664], ["Te", "2a", 0.6053, 0, 0.1852], ["Te", "4b", 0.1349, 0.2475, 0.765], ["S", "2a", 0.1013, 0, 0.203]], "relaxed_in": "r²SCAN+rVV10", "starting_structure": "a calculated one from the Open Quantum Materials Database", "slab": {"atoms": 24, "thickness_A": 16.2, "surface_cell": {"a": 6.05, "b": 7.31, "gamma": 114.0}}}, "ground_state": {"method": "r²SCAN+rVV10", "program": "dft", "energy_above_hull_meV_per_atom": 35, "magnetic_order": "none"}, "notes_on_the_results": {"notes": ["Relaxing moves Hg atoms by up to 2.0 Å, so the values are of a face that has rearranged, and may no longer end as it was cut.", "Another cut of this face gives 0.46 J/m², as the mean of its two sides."]}, "run_times": {"this_property": ["The learned potential PET-OMat, first guess at the structure, which DFT may not use (8 atoms): 12 s on 4 vCPUs (AMD EPYC).", "The learned potential PET-OMat, screening and relaxations of candidate slabs, 3 runs (at most 112 atoms): from 46 s (1 face) to 3.4 min (13 faces) on 16 vCPUs (Intel Xeon), summing to 5.0 min.", "r²SCAN+rVV10 relaxation in a fixed cell, 5 runs (cell with vacuum): from 1.8 min (24 atoms, 30 k-points, 6 steps) to 6.2 min (48 atoms, 20 k-points, 12 steps) on 16 vCPUs (AMD EPYC), summing to 17 min.", "r²SCAN+rVV10 single point, 9 runs: from 20 s (8 atoms, 891 k-points) to 3.7 min (48 atoms, 40 k-points, cell with vacuum) on 16 vCPUs (AMD EPYC), summing to 17 min.", "r²SCAN+rVV10 single point (16 atoms, 520 k-points): 8 s on one H100 GPU.", "r²SCAN+rVV10 single point with band energies, 4 runs (cell with vacuum): from 1.9 min (24 atoms, 81 k-points, bands at 20 k-points) to 4.5 min (48 atoms, 40 k-points, bands at 17 k-points) on 16 vCPUs (AMD EPYC), summing to 13 min.", "Together these used 14 vCPU-hours and 8 s of an H100.", "These runs were for 5 cuts of its faces together."]}}